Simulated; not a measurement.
{"formula": "Ca4Mn3RuSi4", "space_group": "P-4m2", "property": "relaxed structure and formation energy", "method": {"name": "r²SCAN", "program": "dft", "known_error": "On magnetic metals in our tests, it missed measured formation enthalpies by 0.08 eV per atom and volumes by 2% on average. Its competing phases and elements may have used any of our builds. Put on one zero, their energies agreed within 0.13 meV per atom in nine of ten, but about one magnetic run in fifty ended in another state."}, "notes": ["A learned potential took the relaxation's first steps, and DFT finished it. No distortion of lower symmetry was looked for, except any that an order of spins or orbitals brings, so the crystal may be unstable against one.", "The hull is built from a list of measured and predicted phases of these elements, in the same method. Most of those were relaxed by a learned potential and then loosely by DFT, which in a few left the potential's cell as it was.", "In our tests the cohesive energies of 22 transition metals missed by 0.4 eV per atom on average, and a compound carries its elements' errors in proportion.", "The states at the Fermi level are averaged over about 0.1 eV.", "A label such as Ca1 counts that element's sites, in the structure's order.", "Our list of phases has no other structure of this formula, so none was compared.", "r²SCAN can give a metal moments that are too large, or that the real one lacks, and can choose the wrong order."], "caution": "Some of these results are doubtful; see the notes after them.", "values": {"formation_energy_eV_per_atom": -0.54, "energy_above_hull_meV_per_atom": 34, "cohesive_energy_eV_per_atom": 4.12, "band_gap_eV": 0.0, "states_at_fermi_level_per_eV_per_atom": 0.27, "unenhanced_sommerfeld_coefficient_mJ_per_K2_per_mol_of_atoms": 0.63, "density_g_per_cm3": 3.69, "volume_Å3_per_atom": 20.19, "magnetic_order": "ferrimagnetic", "kind_of_order_is_decided_in_this_method": false, "net_moment_μB_per_formula_unit": 2.63, "dimensions_of_bonding": 3, "is_polar": false, "nearest_neighbours_Å": {"Mn–Si": 2.45, "Ru–Si": 2.45, "Ca–Si": 3.07, "Ca–Mn": 3.08}, "neighbours": {"Ca1": "5 Si (4 at 3.07 and 1 at 3.34 Å), 4 Mn at 3.16 Å and 4 Ca at 3.78 Å [1 more Si at 3.87 Å]", "Ca2": "2 Mn at 3.08 Å, 2 Ru at 3.08 Å, 6 Si (4 at 3.09, 1 at 3.27 and 1 at 3.59 Å) and 4 Ca at 3.78 Å", "Mn1 and Mn2": "4 Si at 2.55 Å, 4 Mn at 2.94 Å and 4 Ca at 3.16 Å", "Mn3": "4 Si at 2.45 Å, 4 Ru at 2.94 Å and 4 Ca at 3.08 Å", "Ru": "4 Si at 2.45 Å, 4 Mn at 2.94 Å and 4 Ca at 3.08 Å", "Si1": "2 Mn at 2.45 Å, 2 Ru at 2.45 Å and 5 Ca (4 at 3.09 and 1 at 3.34 Å) [1 more Ca at 3.59 Å]", "Si2": "4 Mn at 2.55 Å and 5 Ca (4 at 3.07 and 1 at 3.27 Å) [1 more Ca at 3.87 Å]"}, "shortest_distances_of_other_pairs_Å": {"Si–Si": 3.94}, "lowest_mixture_of_other_formulas": [{"formula": "CaMnSi", "space_group": "P4/nmm", "share_of_atoms": 0.75, "formation_energy_eV_per_atom": -0.525, "structure_is_from": "the Materials Project"}, {"formula": "CaRuSi", "space_group": "P4/nmm", "share_of_atoms": 0.25, "formation_energy_eV_per_atom": -0.721, "structure_is_from": "OQMD"}], "energy_above_that_mixture_meV_per_atom": 34}, "structure": {"cell": {"a": 4.151, "c": 14.062}, "sites": [["Ca", "2g", 0, 0.5, 0.1693], ["Ca", "2g", 0, 0.5, 0.6619], ["Mn", "1a", 0, 0, 0], ["Mn", "1b", 0.5, 0.5, 0], ["Mn", "1c", 0.5, 0.5, 0.5], ["Ru", "1d", 0, 0, 0.5], ["Si", "2g", 0, 0.5, 0.4068], ["Si", "2g", 0, 0.5, 0.8941]], "relaxed_in": "r²SCAN", "before_relaxation": {"source": "a calculated one, made by putting other elements into a structure from the Materials Project or the Crystallography Open Database and relaxing it with the learned potential PET-OMat", "space_group": "P-4m2", "cell": {"a": 4.079, "c": 14.087}, "sites": [["Ca", "2g", 0, 0.5, 0.1611], ["Ca", "2g", 0, 0.5, 0.6675], ["Mn", "1a", 0, 0, 0], ["Mn", "1b", 0.5, 0.5, 0], ["Mn", "1c", 0.5, 0.5, 0.5], ["Ru", "1d", 0, 0, 0.5], ["Si", "2g", 0, 0.5, 0.4065], ["Si", "2g", 0, 0.5, 0.9094]]}}, "notes_on_the_results": {"notes": ["The formation energy is relative to fcc Ca, antiferromagnetic δ-Mn (lower in r²SCAN than its usual form), hcp Ru and diamond Si.", "The magnetic order is undecided, since the lowest states are too close to rank with confidence."]}, "run_times": {"relaxation_and_ground_state": ["r²SCAN single point, 7 runs (12 atoms, spin-polarised): from 17 s (36 k-points) to 29 s (200 k-points, light settings) on 4 vCPUs (AMD EPYC), summing to 2.8 min.", "r²SCAN single point, 11 runs (spin-polarised): from 19 s (24 atoms, 98 k-points, light settings) to 49 s (24 atoms, 196 k-points) on 16 vCPUs (AMD EPYC), summing to 5.4 min.", "r²SCAN relaxation, 3 runs (spin-polarised): from 18 s (12 atoms, 243 k-points, 4 steps) to 43 s (12 atoms, 243 k-points, 6 steps) on 16 vCPUs (AMD EPYC), summing to 97 s.", "r²SCAN single point with band energies (12 atoms, 392 k-points, bands at 111 k-points, spin-polarised): 40 s on 16 vCPUs (AMD EPYC).", "Together these used 2.2 vCPU-hours."]}}